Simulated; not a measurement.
{"formula": "Sr2(CN2)Cl2", "space_group": "C2/m", "property": "point defect", "of": {"defect": "Si on N's site"}, "method": {"name": "r²SCAN supercell at one k-point, searched from several starting structures in PBEsol, relaxed in VASP, given its energies by single points in our DFT code, corrected for its size, and set against HSE06's band edges", "program": "VASP 6.6.1 for the supercells' structures, with our DFT code for their energies, our DFT code for the band edges and the permittivity, and pydefect 0.10.1 for the correction", "known_error": "Twenty-four acceptors' levels were 0.26 eV from measured ones on average, and mostly too deep, and localised holes were up to 0.8 eV too deep; formation energies were 0.5 eV off for Schottky and Frenkel pairs, nearly all in halides, and a like calculation of neutral oxygen vacancies was 0.8 eV off. All those tests but the oxygen vacancies' had VASP's energies for the supercells, and not our DFT code's. The cells weren't relaxed again in our DFT code, which would usually change the energies only slightly. A capture's relaxation and emission peak are more sensitive to that."}, "notes": ["Charges from +3 to −1 were calculated, in a supercell of 56 atoms whose images lie 11.2 Å apart. There, at one mean-value k-point, away from Γ, VASP relaxed 16 defect structures with PBEsol, and then, with r²SCAN, the best at each charge that the defect held. A relaxation stops, often at its first step in the second functional, once it is predicted to gain under 4 meV more in the first or 8 meV in the second, and that gain is counted. One that runs out of steps may have up to 50 meV left. The size correction (after Kumagai and Oba) uses a static permittivity of 6.3 to 7.9 by axis.", "The remaining notes are on the crystal's structure and ground state.", "The gap in r²SCAN is typically 20 to 30% too narrow, by our tests."], "caution": "Some of these results are doubtful; see the notes after them.", "structure": {"cell": {"a": 9.655, "b": 4.267, "c": 7.275, "beta": 97.98}, "sites": [["Sr", "4i", 0.3179, 0, 0.2284], ["C", "2a", 0, 0, 0], ["N", "4i", 0.1151, 0, 0.946], ["Cl", "4i", 0.37, 0, 0.6488]], "relaxed_in": "r²SCAN", "starting_structure": "a measured one from the Crystallography Open Database"}, "values": {"host_band_gap_eV": 5.46, "stable_charges": [3, 0, -1], "further_charges_may_be_stable": true, "transition_levels": [{"charges": "+3/0", "above_valence_band_eV": null, "below_conduction_band_eV": null}, {"charges": "0/-1", "above_valence_band_eV": 3.41, "below_conduction_band_eV": 2.05, "kind": "hole localised at the defect"}], "formation_energy_with_fermi_level_at_valence_band_top_eV": {"+3": -0.95, "+2": 0.99, "+1": 2.7, "0": 4.5, "-1": 7.91}, "formation_energy_with_fermi_level_in_mid_gap_eV": 4.5, "growth_for_these_energies": {"favours_the_defect": "most", "chemical_potentials_from_elements_at_0_K_eV": {"Si": -1.37, "N": -1.76}, "in_equilibrium_with": ["elemental C", "solid SrCl₂ from the Materials Project", "solid Sr₃C₃Cl₂ (structure by analogy)", "solid SrSiN₂ from the Materials Project"]}, "unpaired_electrons": {"+3": 0, "0": 1, "-1": 0}, "capture_of_a_carrier": {"charge_before": 0, "captures": "electron", "zero_phonon_line_eV": 2.05, "relaxation_energy_eV": 0.73, "mean_phonon_energy_meV": 71, "huang_rhys_factor": null, "classical_barrier_to_nonradiative_capture_eV": 0.59, "emission_peak_if_radiative_eV": 1.32, "emission_width_at_300_K_eV": 0.57}}, "ground_state": {"method": "r²SCAN", "program": "our DFT code", "energy_above_hull_meV_per_atom": 0, "magnetic_order": "none"}, "notes_on_the_results": {"notes": ["Aligned by the mean electrostatic potential, HSE06's valence-band top lies 0.54 eV below r²SCAN's, and its conduction-band bottom 0.16 eV above r²SCAN's, whose gap is 4.76 eV with the supercell's settings. Unless it is said below, a deep level stays put while those edges move, so its depth changes by that edge's shift.", "The formation energies and levels are from single points in our DFT code with r²SCAN, at the same k-point, on the structures that VASP relaxed: the perfect cell's and the defect's at charges of +3, +2, +1, 0 and −1, and also as the trapped hole distorts it. The elements' energies are our DFT code's too, as the chemical potentials are. The structures, the spins, the orbitals that decide which states count and the relaxation that follows a capture are VASP's. So are r²SCAN's own gap and band edges above, and the energy by which the perfect crystal traps a carrier, which therefore compares only roughly with the energies here.", "The level (+3/0) isn't settled, since if the localised hole comes out too deep, it comes out too near the valence band. The crossing (+3/−1) doesn't depend on that, and lies 2.22 eV above the valence-band top. At the level (0/−1) the hole is localised on and around one Si (one with 1 C and 4 Sr neighbours). Its energy is taken from the orbital that it empties, in the distorted cell with that orbital filled, since r²SCAN would spread it out, and moves with the valence-band top from r²SCAN to HSE06.", "At a charge of −1, it has 1 C at 1.70 Å, where N had 1 C at 1.23 Å, and lies 0.5 Å off the site, and one N atom has moved 0.8 Å away from the defect's site. At a charge of +3, it has 2 N at 1.79 Å and 1 C at 1.99 Å, where N had 1 C at 1.23 Å, and lies 1.3 Å off the site, and one C atom has moved 0.9 Å off its site. At a charge of 0 the defect has the localised hole. 41% of its orbital is on one Si, with 22% on one N and 8% on one C nearby. The Si's bond to C, of 1.70 Å, lengthens by 0.02 Å, and its 4 bonds to Sr, of 2.91 to 3.45 Å, lengthen by between 0.02 and 0.38 Å.", "At a charge of +1 it or the atoms near it can rearrange, but the best such structure that was found misses being stable by 0.01 eV where it comes nearest: it has 1 C at 1.82 Å and 1 N at 1.88 Å, where N had 1 C at 1.23 Å, and lies 0.7 Å off the site, and one Sr atom has moved 0.9 Å away from the defect's site.", "At a charge of 0 the defect can capture an electron from the conduction-band bottom, which frees 2.05 eV. The atoms then move, by 4.1 amu^½ Å in mass-weighted distance, and give 0.73 eV to phonons, so the emission peaks at 1.32 eV. Of that relaxation, 0.35 eV is the correction for the cell's size, mostly for the ions' polarisation beyond it. The motion and its forces are only those within the cell. By the forces that set off that motion, the phonons' mean energy is 71 meV, and so the Huang–Rhys factor is 10. That makes the band 0.54 eV wide at half its height in the cold, and 0.57 eV at 300 K. The two states' parabolas cross 0.59 eV up, which is the classical barrier to capture without light. Any error in HSE06's gap passes into these energies. Stiff modes rule the phonons' mean energy, and far softer ones the atoms' motion, so that Huang–Rhys factor can't be trusted. The electron is taken from its band's edge, though by this method it first traps itself in this crystal, by 0.72 eV, which would lower the zero-phonon line by as much. In our tests in GaN, this method's emission peaks were 0.15 to 0.9 eV too low.", "By this method a hole also traps itself in the perfect crystal, by 0.67 eV, so no more than the rest of its depth binds it to the defect.", "These numbers aren't settled, and are only for information. Counted from the valence-band top, the runs put the level (+3/0) at 1.82 eV.", "Cl₂ and N₂ are taken as no richer than at 1000 K and 1 bar, and all else is at 0 K. With the Fermi level less than 0.32 eV above the valence-band top its energy is below zero, so it would form until it had pushed the Fermi level back. The supercell's shape and volume were held, and the strain around this Si reaches its images, so the formation energies may be too high or too low.", "The size correction reaches 2.6 eV, so the energy at a charge of +3 is less sure. No charge more positive than +3 was calculated, though it may reach one, so a level may be missing, and the formation energy too high. Only the nearest neighbours are listed, so longer bonds may be left out. HSE06 often makes so wide a gap too narrow, by a few tenths of an eV or, in the widest, by over 2 eV, so levels may lie further from one edge or both than is given, and one just inside the true gap may be missed. The edges' error also passes into the formation energies of charged states, and of those with a shallow or localised carrier."]}, "run_times": {"this_property": ["Our DFT code, r²SCAN single point (7 atoms, 72 k-points): 5 s on 4 vCPUs (AMD EPYC).", "Our DFT code, HSE06 single point with band energies (7 atoms, 36 k-points, bands at 3 k-points): 30 s on 16 vCPUs (Intel Xeon).", "Our DFT code, r²SCAN single point with band energies (7 atoms, 162 k-points, bands at 4 k-points): 5 s on 4 vCPUs (AMD EPYC).", "Our DFT code, r²SCAN DFPT Γ-point phonons, permittivity and Born charges with their ground state (7 atoms, 72 k-points, further k-points of its own for the field's response): 8 s on 16 vCPUs (AMD EPYC).", "pydefect, finite-size charge corrections, 26 runs: 1 to 5 s each on 4 vCPUs, summing to 64 s.", "Our DFT code, r²SCAN single point, 7 runs (56 atoms, 1 k-point): from 18 s (charged cell) to 55 s on 4 vCPUs (Intel Xeon), summing to 3.4 min.", "Our DFT code, r²SCAN single point with band energies (7 atoms, 162 k-points, bands at 18 k-points): 11 s on 4 vCPUs (Intel Xeon).", "Its runs, timed or not, include those on the perfect crystal, and any on an element, but not those behind its hull of competing phases."]}}